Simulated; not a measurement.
{"formula": "AgNbO3", "space_group": "Pbcm", "property": "relaxed structure and ground state", "method": {"name": "r²SCAN+rVV10", "program": "dft", "in_general": "The crystal is relaxed with density functional theory in a plane-wave PAW code, using r²SCAN+rVV10, with spin. That is r²SCAN, a meta-GGA functional, with the nonlocal rVV10 term for dispersion forces. DFT starts from a learned potential's guess (PET-MAD or PET-OMat) where that lies near the starting structure, and from the starting structure too where the guess goes far. A few collinear magnetic orders are tried wherever a moment survives, and the relaxation keeps the starting symmetry unless such an order lowers it. All this is at 0 K, for perfectly ordered crystals, without zero-point energy, spin–orbit coupling or a Hubbard U."}, "structure": {"cell": {"a": 5.546, "b": 5.609, "c": 15.547}, "sites": [["Ag", "4c", 0.2422, 0.25, 0], ["Ag", "4d", 0.2385, 0.2213, 0.25], ["Nb", "8e", 0.2562, 0.72, 0.125], ["O", "4c", 0.8112, 0.25, 0], ["O", "4d", 0.3086, 0.7717, 0.25], ["O", "8e", 0.0412, 0.0352, 0.6405], ["O", "8e", 0.4595, 0.0416, 0.1095]], "relaxed_in": "r²SCAN+rVV10", "starting_structure": "a measured one from the Crystallography Open Database", "before_relaxation": {"space_group": "Pbcm", "cell": {"a": 5.546, "b": 5.603, "c": 15.636}, "sites": [["Ag", "4c", 0.2445, 0.25, 0], ["Ag", "4d", 0.2423, 0.2274, 0.25], ["Nb", "8e", 0.2548, 0.7234, 0.125], ["O", "4c", 0.8043, 0.25, 0], ["O", "4d", 0.3022, 0.7664, 0.25], ["O", "8e", 0.0334, 0.0273, 0.6387], ["O", "8e", 0.4662, 0.0364, 0.1113]]}}, "values": {"volume_Å3_per_atom": 12.09, "density_g_per_cm3": 6.83, "formation_energy_eV_per_atom": -2.121, "cohesive_energy_eV_per_atom": 5.82, "band_gap_eV": 1.99, "least_direct_gap_eV": 2.02, "magnetic_order": "none"}, "measured": ["Measured at 292 K: a = 5.546 Å, b = 5.603 Å and c = 15.636 Å (Fábry et al., Acta Crystallographica C, 2000; COD 1100916). The relaxed volume is 0.5% smaller. In the measured cell, the relaxed fractional coordinates put every atom within 0.07 Å of its measured place."], "notes_on_the_results": {"notes": ["Relaxed AgNbO₃: space group Pbcm, 40 atoms in the primitive cell, 12.09 Å³ per atom, 6.83 g/cm³", "Neighbours: Ag1 has 9 O (3 at 2.39 and 6 at 2.73 to 2.88 Å) [3 more O at 3.13 to 3.16 Å]. Ag2 has 8 O at 2.44 to 2.72 Å [2 more O at 3.05 to 3.11 Å]. Nb has 6 O at 1.88 to 2.16 Å [NbO₆ octahedron, uneven bonds, angles 83 to 98°]. O1 has 2 Nb at 1.99 Å (158° apart) and 3 Ag (1 at 2.39 and 2 at 2.82 Å). O2 has 2 Nb at 1.99 Å (156° apart) and 2 Ag at 2.53 and 2.55 Å. O3 has 2 Nb at 1.88 and 2.16 Å (163° apart) and 3 Ag (1 at 2.44, 1 at 2.72 and 1 at 2.73 Å). O4 has 2 Nb at 1.88 and 2.14 Å (151° apart) and 3 Ag (1 at 2.39, 1 at 2.70 and 1 at 2.88 Å). The shortest Ag–Nb distance is 3.28 Å, Ag–Ag 3.86 Å and Nb–Nb 3.89 Å.", "Formation energy: −2.121 eV per atom, from fcc Ag (space group Fm-3m), bcc Nb (space group Im-3m) and O₂ molecules.", "Magnetism: no moments survive from a start with parallel spins.", "Band gap (r²SCAN+rVV10): 1.99 eV, indirect, from a point near k = (0.45, 0.15, 0) to a point near k = (0.5, 0.48, 0). The least direct gap is 2.02 eV, at a point near k = (0.5, 0.47, 0). Here k is in the reciprocal axes of the conventional cell."]}, "run_times": {"this_calculation": ["The learned potential PET-MAD, first guess at the structure, which DFT may not use (40 atoms): 9 s on 4 vCPUs (AMD EPYC).", "r²SCAN+rVV10 single point, 2 runs (40 atoms): 14 s (100 k-points) and 22 s (18 k-points, spin-polarised) on 16 vCPUs.", "r²SCAN+rVV10 relaxation (40 atoms, 18 k-points, 7 steps): 12 s on 16 vCPUs (AMD EPYC).", "r²SCAN+rVV10 single point with band energies, 5 runs (40 atoms, 18 k-points): from 7 s (bands at 5 k-points) to 14 s (bands at 49 k-points) on 16 vCPUs, summing to 57 s.", "Together these used 29 vCPU-minutes."]}}